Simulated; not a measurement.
{"formula": "Ni12Zn3Al", "space_group": "P4/mmm", "property": "Bader charges", "method": {"name": "r²SCAN, with Bader's analysis of the density", "program": "our DFT code", "known_error": "In our tests on over 100 crystals, our DFT code's and VASP's mean charges of an element differed by 0.01 e in the median, and by about 0.3 e at most, in perchlorates, where our DFT code's match a calculation with all the electrons."}, "notes": ["Sites are numbered by element in the order of the structure's list, and are given only where an element's atoms differ by 0.05 e or more.", "A Bader charge is not an oxidation state: in a salt it's usually smaller, and in an alloy it also counts how the atoms share the space.", "Our own script averages the atoms' charges, and gives any maximum of the density on a bond between two like atoms of a non-metal or metalloid to those atoms.", "Electrons between the atoms, as in an electride, count as an atom's unless the density has a maximum there.", "The remaining notes are on the crystal's structure and ground state.", "r²SCAN can give a metal moments that are too large, or that the real one lacks, and can choose the wrong order."], "structure": {"cell": {"a": 3.531, "c": 14.127}, "sites": [["Ni", "1a", 0, 0, 0], ["Ni", "1b", 0, 0, 0.5], ["Ni", "2g", 0, 0, 0.2504], ["Ni", "4i", 0, 0.5, 0.1251], ["Ni", "4i", 0, 0.5, 0.3756], ["Zn", "1c", 0.5, 0.5, 0], ["Zn", "2h", 0.5, 0.5, 0.2499], ["Al", "1d", 0.5, 0.5, 0.5]], "relaxed_in": "r²SCAN", "starting_structure": "a calculated one from the Alexandria database"}, "values": {"mean_charges_e": {"Ni": -0.25, "Zn": 0.32, "Al": 2.06}, "charges_of_unlike_sites_e": {"Ni1": -0.11, "Ni2": -0.65, "Ni3": -0.11, "Ni4": -0.11, "Ni5": -0.4}, "mean_basin_volumes_Å3": {"Ni": 11.7, "Zn": 10.4, "Al": 4.9}}, "ground_state": {"method": "r²SCAN", "program": "our DFT code", "energy_above_hull_meV_per_atom": 17, "magnetic_order": "ferromagnetic"}, "run_times": {"this_property": ["Our DFT code, r²SCAN single point with Bader charges (16 atoms, 1,176 k-points, spin-polarised): 78 s on 16 vCPUs (AMD EPYC)."]}}